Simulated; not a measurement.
{"title": "First ligand exchange, on hydroxylated monoclinic HfO₂(-111), with 2.3 terminal OH, 2.3 bridging OH and 2.3 H₂O per nm²: SiH(NMe₂)₃ binds at O–H and loses NMe₂ as HNMe₂", "sort": "first ligand exchange", "process": "Steps of this sort occur in a precursor's half-cycle of atomic layer deposition. These molecules and this surface are one of many combinations that were calculated for comparison, and need not be a working process.", "equation": "O–H* + SiH(NMe₂)₃ → O–SiH(NMe₂)₂* + HNMe₂", "notation": "A star marks what is bound to the surface. NMe₂ is dimethylamido.", "surface": "hydroxylated monoclinic HfO₂(-111), with 2.3 terminal OH, 2.3 bridging OH and 2.3 H₂O per nm²", "molecules": ["SiH(NMe₂)₃, tris(dimethylamino)silane (3DMAS)", "HNMe₂, dimethylamine"], "series": [{"series": "on several surfaces: SiH(NMe₂)₃ binds at X–H and loses NMe₂ as HNMe₂", "what_changes": "the surface", "here": "hydroxylated monoclinic HfO₂(-111), with 2.3 terminal OH, 2.3 bridging OH and 2.3 H₂O per nm²"}, {"series": "on hydroxylated monoclinic HfO₂(-111), with 2.3 terminal OH, 2.3 bridging OH and 2.3 H₂O per nm²: a precursor of Si binds at O–H and loses NMe₂ as HNMe₂", "what_changes": "the rest of the precursor", "here": "SiH(NMe₂)₃"}], "method": {"slab": "The slab was cut from the bulk crystal, with 3 trilayers, of which the lowest is held. Water was partly split on it, at places that were sought with the learned potential PET-MAD and ranked in r²SCAN+rVV10. Its back has the same ending, which is held too. The cell has r²SCAN+rVV10's own lattice constants. For this record DFT relaxed all but the 54 held atoms of the slab's 144 (Hf₃₆H₂₄O₈₄), in a periodic cell of 11.87 by 12.09 Å at 114° (1.31 nm²) that is 30 Å high.", "dft": "Plane-wave PAW DFT in our DFT code, with a cutoff of 540 eV (around which the plane waves fade out), the Γ point alone, Gaussian smearing of 0.01 eV and a dipole correction. Each gas is one molecule in a box, at the same cutoff. Structures were converged on r²SCAN+rVV10's own forces, to 0.03 eV/Å unless a doubt says otherwise, by our optimiser, in which a learned potential only chooses the next point. Each energy is then a single point with a search for lower electronic states, magnetic ones included. The values in HSE06-D3(BJ), rev-vdW-DF2, RPBE and ωB97M-V are such single points on r²SCAN+rVV10's structures, and not those methods' own minima or saddles. RPBE has no dispersion term, so can put a state that dispersion binds, as it does a large adsorbed molecule, far too high.", "search": "Paths were searched with the potential PET-MAD (PET-MAD-S 1.6, learned from r²SCAN without spin), with D3(BJ) added. From 20 choices of reacting atoms it relaxed 224 poses with the bonds half made, tried to climb from 32 of them to saddles, and drove the bonds from 20 other starts, and found 36 paths, repeats included. The choices were of these sorts: at an OH₂ bonded to one Hf, with that group's own hydrogen; at an OH bonded to one Hf, with that group's own hydrogen; at an OH bonded to two Hf, with that group's own hydrogen; at an OH₂ bonded to one Hf, with the proton of a neighbour, an OH bonded to one Hf; at an OH bonded to two Hf, with the proton of a neighbour, an OH bonded to one Hf; at an OH₂ bonded to one Hf, with the proton of a neighbour, an OH bonded to two Hf; at an OH bonded to one Hf, with the proton of a neighbour, an OH₂ bonded to one Hf; at an OH bonded to one Hf, with the proton of a neighbour, an OH bonded to two Hf. A second learned potential made 190 further searches for saddles and relaxed 200 poses of the adsorbed gas. The path that is given began as the second potential's proposal. 6 of the lowest paths were then tried in DFT. The record gives one that runs downhill from the gas if there is one, and otherwise the lowest, preferring those without side reactions. Each saddle has a negative curvature in DFT, and was followed down on both sides. A lower path, or another reaction altogether, may exist. Any barrier between the gas and the path's start wasn't searched for in DFT.", "zero_point_terms": "They are harmonic, from the vibrations of 17 atoms at and around the reacting bonds, with all the others held. Each is for r²SCAN+rVV10's own states, and needn't suit a method whose value is between others. None is given for a value whose free molecule isn't wholly among those atoms.", "warnings": "The optimiser's points go through the program's interface for dynamics, which can warn of a trajectory's energy whenever the search jumps to an unrelated structure. A real change of electronic state at a given structure shows against its single point, and is then listed as a doubt."}, "known_errors": ["This sort of step missed our check against measurements. Against 4 measured apparent activation energies, of silanes with silica's OH and of water with Al–CH₃, with zero-point terms added, r²SCAN+rVV10 was off by 0.27 eV on average (31% of their mean size), and too low in 2. On the same structures the error was 0.26 eV (30%) in HSE06-D3(BJ), 0.28 eV (33%) in rev-vdW-DF2, 0.48 eV (56%) in RPBE. Of 5 differences over 0.3 eV between those cases, r²SCAN+rVV10 had the right sign in 3, and was off by 0.45 eV (55%) on average. One reference was measured in supercritical CO₂, and one is our slope through two measured rates. No barrier of a metal precursor, or on a nitride, was checked. As a rough test of energies, one molecule's ligand exchanges in r²SCAN+rVV10 released this share of a whole cycle's measured heat, which includes the film's condensation: 72% for Al₂O₃.", "In 97 random steps of this kind, searched with one potential, a second search with twice the tries found a path more than 0.1 eV lower, or one with no barrier, in 16, where barriers averaged 0.9 eV. Three slower ones hadn't ended, and neither search can find a mechanism that wasn't among its routes.", "On our structures, mostly of non-metals, VASP's single points repeated 133 of r²SCAN+rVV10's barriers to 0.008 eV on average (1% of their mean size), and 159 reaction energies to 0.012 eV (1%). A finer k-mesh moved such values by under 0.01 eV on average (under 1%), and by 0.17 eV at most.", "Energies are electronic ones, extrapolated to no smearing, with no zero-point, thermal or entropy terms and no spin–orbit coupling. They hold for this slab and coverage, and the slab's size wasn't varied for this case."], "reacting_bonds": {"site_and_mechanism": "at an OH bonded to two Hf, with that group's own hydrogen", "bonds_to_form": ["H128–N157", "Si145–O124"], "bonds_to_break": ["O124–H128"], "bonds_free_to_break_or_stay": ["Si145–N157"]}, "outcome": "Three saddles were found on the path.", "values": [{"quantity": "barrier", "definition": "The energy of saddle 2 less that of the adsorbed complex. It's the path's largest rise from a minimum to a later saddle. The path itself starts 0.18 eV above the latter, and no barrier between those two was calculated. In RPBE and ωB97M-V, another of the path's saddles or minima gives a larger value, which is the one given.", "eV": {"r²SCAN+rVV10": 0.65, "HSE06-D3(BJ)": 0.71, "rev-vdW-DF2": 0.67, "RPBE": 1.47, "ωB97M-V": 0.71}, "agreement": "The slab's 4 methods with dispersion span 0.06 eV, or 9% of r²SCAN+rVV10's value.", "zero_point_term_to_add_eV": {"r²SCAN+rVV10": 0.07}}, {"quantity": "saddle's energy from the gas", "definition": "The energy of saddle 2 less that of the reactants apart. It's negative where the saddle lies below the gas's level. In RPBE and ωB97M-V, another of the path's saddles or minima gives a larger value, which is the one given.", "eV": {"r²SCAN+rVV10": -0.34, "HSE06-D3(BJ)": -0.33, "rev-vdW-DF2": -0.12, "RPBE": 2.09, "ωB97M-V": -0.28}, "agreement": "The slab's 4 methods with dispersion agree on the sign, and span 0.22 eV, or 65% of r²SCAN+rVV10's value. RPBE, without dispersion, has the opposite sign to r²SCAN+rVV10."}, {"quantity": "reverse barrier", "definition": "The energy of saddle 2 less that of the path's end. It's the largest such rise on the way back from the path's end. In RPBE and ωB97M-V, another of the path's saddles or minima gives a larger value, which is the one given.", "eV": {"r²SCAN+rVV10": 1.25, "HSE06-D3(BJ)": 1.4, "rev-vdW-DF2": 1.22, "RPBE": 1.83, "ωB97M-V": 1.34}, "agreement": "The slab's 4 methods with dispersion span 0.18 eV, or 14% of r²SCAN+rVV10's value.", "zero_point_term_to_add_eV": {"r²SCAN+rVV10": 0.06}}, {"quantity": "largest rise", "definition": "Each method's own largest rise from one state to a later one, between the reactants and the products, among the states that it calculated. In r²SCAN+rVV10 it's from the adsorbed complex to saddle 2.", "eV": {"r²SCAN+rVV10": 0.65, "HSE06-D3(BJ)": 0.71, "rev-vdW-DF2": 0.67, "RPBE": 2.09, "ωB97M-V": 0.71}, "agreement": "The slab's 4 methods with dispersion span 0.06 eV, or 9% of r²SCAN+rVV10's value.", "zero_point_term_to_add_eV": {"r²SCAN+rVV10": 0.07}}, {"quantity": "adsorption energy", "definition": "The energy of the adsorbed complex less that of the reactants apart. It's negative where the gas binds, before it reacts. Places near the reacting sites were searched, and DFT also began from the lowest pose of a separate search over the whole face.", "eV": {"r²SCAN+rVV10": -0.99, "HSE06-D3(BJ)": -1.04, "rev-vdW-DF2": -0.79, "RPBE": 0.62, "ωB97M-V": -0.99}, "agreement": "The slab's 4 methods with dispersion agree on the sign, and span 0.25 eV, or 25% of r²SCAN+rVV10's value. RPBE, without dispersion, has the opposite sign to r²SCAN+rVV10."}, {"quantity": "reaction energy", "definition": "The energy of the products apart less that of the reactants apart. It's negative where the step releases energy. The surface after was relaxed from this path's end, and may not be in its lowest form.", "eV": {"r²SCAN+rVV10": -1.01, "HSE06-D3(BJ)": -1.13, "rev-vdW-DF2": -0.83, "RPBE": 0.06, "ωB97M-V": -1.03}, "agreement": "The slab's 4 methods with dispersion agree on the sign, and span 0.30 eV, or 30% of r²SCAN+rVV10's value. RPBE, without dispersion, has the opposite sign to r²SCAN+rVV10."}, {"quantity": "reaction energy to the lowest product found", "definition": "The same equation's energy, to the lowest product of a separate search over sites and conformers, which a learned potential proposed and DFT relaxed. No path to that product was calculated. This case's series take this value. Its route or site, before it relaxed: at an OH bonded to one Hf, with that group's own hydrogen. In it O130 is bonded to Si145 and Hf103; Si145 is bonded to H146, O130, N157 and N166.", "eV": {"r²SCAN+rVV10": -1.42, "HSE06-D3(BJ)": -1.47, "rev-vdW-DF2": -1.14, "RPBE": 0.03, "ωB97M-V": -1.5}, "agreement": "The slab's 4 methods with dispersion agree on the sign, and span 0.36 eV, or 25% of r²SCAN+rVV10's value."}, {"quantity": "reaction energy before anything leaves", "definition": "The energy of the path's end less that of the reactants apart.", "eV": {"r²SCAN+rVV10": -1.59, "HSE06-D3(BJ)": -1.74, "rev-vdW-DF2": -1.33, "RPBE": 0.26, "ωB97M-V": -1.62}, "agreement": "The slab's 4 methods with dispersion agree on the sign, and span 0.41 eV, or 26% of r²SCAN+rVV10's value. RPBE, without dispersion, has the opposite sign to r²SCAN+rVV10."}, {"quantity": "desorption energy of what leaves", "definition": "The energy of the products apart less that of the path's end. It includes the surface's relaxation afterwards, and no barrier to it was searched for.", "eV": {"r²SCAN+rVV10": 0.58, "HSE06-D3(BJ)": 0.61, "rev-vdW-DF2": 0.51, "RPBE": -0.19, "ωB97M-V": 0.6}, "agreement": "The slab's 4 methods with dispersion agree on the sign, and span 0.10 eV, or 17% of r²SCAN+rVV10's value. RPBE, without dispersion, has the opposite sign to r²SCAN+rVV10.", "zero_point_term_to_add_eV": {"r²SCAN+rVV10": -0.04}}], "notes": ["No rate is given, since the barrier or the vibrations that were calculated don't support one."], "states": {"about": "All of these are r²SCAN+rVV10's, unless a key names another method. An atom's number is its place in the cell, and a bonded neighbour is any atom within about 1.3 times the sum of the covalent radii, which at a saddle can be a mere contact. Energies count from the surface before the step, with any arriving gas far away. An imaginary wavenumber is from DFT's curvature along a direction that the optimiser's model gave, so its size is a lower limit. Stiff vibrations are the harmonic ones above 1300 cm⁻¹, of the atoms around the reacting bonds alone. A slab's gap and edges are those of the whole thin slab at its k-points, surface states and underside included, so they aren't the material's own. Where a molecule has no bound empty level, its LUMO is a state of its box. The dipole is the whole cell's, and is positive where its positive end is on top.", "in_order": [{"state": "the surface before the step", "is": "a minimum", "lengths_Å": {"O124–H128": 0.97}, "stiff_vibrations_per_cm": [3613], "bonded_neighbours_Å": {"O124": "H128 0.97, Hf116 2.16, Hf100 2.22", "H128": "O124 0.97"}, "bader_charges_e": {"O124": -1.31, "H128": 0.6}, "gap_eV": {"r²SCAN+rVV10": 4.85, "HSE06-D3(BJ)": 5.89}, "band_edges_from_the_vacuum_eV": {"r²SCAN+rVV10": {"highest_filled": -6.57, "lowest_empty": -1.72}, "HSE06-D3(BJ)": {"highest_filled": -7.28, "lowest_empty": -1.39}}, "dipole_e_Å": 0.0}, {"state": "the arriving gas", "is": "a molecule of SiC₆H₁₉N₃", "lengths_Å": {"Si145–N157": 1.72}, "bonded_neighbours_Å": {"Si145": "H146 1.49, N148 1.71, N166 1.72, N157 1.72", "N157": "C158 1.45, C156 1.45, Si145 1.72"}, "bader_charges_e": {"Si145": 3.12, "N157": -1.53}, "homo_lumo_gap_eV": {"r²SCAN+rVV10": 4.7, "HSE06-D3(BJ)": 5.07}}, {"state": "the adsorbed complex", "is": "a minimum off the path, the lowest that was found with the gas whole, which may lie at another site", "energy_eV": -0.99, "lengths_Å": {"Si145–N157": 1.73, "N166–H140": 1.77, "H154–Hf117": 2.59}, "bonded_neighbours_Å": {"Hf117": "O93 1.99, O111 2.05, O96 2.12, O120 2.15, O126 2.16, O123 2.20", "H140": "O134 1.00", "Si145": "H146 1.50, N148 1.70, N157 1.73, N166 1.75", "H154": "C149 1.10", "N157": "C158 1.46, C156 1.46, Si145 1.73", "N166": "C167 1.47, C165 1.47, Si145 1.75"}, "bader_charges_e": {"Hf117": 2.71, "H140": 0.62, "Si145": 3.11, "H154": -0.03, "N157": -1.52, "N166": -1.5, "sum over the atoms from the gas": 0.08}, "gap_eV": {"r²SCAN+rVV10": 4.15, "HSE06-D3(BJ)": 5.07}, "dipole_e_Å": 0.4}, {"state": "the path's start", "is": "a minimum", "energy_eV": -0.81, "lengths_Å": {"H128–N157": 2.19, "Si145–O124": 3.31, "O124–H128": 0.97, "Si145–N157": 1.73}, "bonded_neighbours_Å": {"O124": "H128 0.97, Hf116 2.16, Hf100 2.18", "H128": "O124 0.97", "Si145": "H146 1.49, N166 1.71, N148 1.72, N157 1.73", "N157": "C156 1.46, C158 1.46, Si145 1.73"}, "bader_charges_e": {"O124": -1.32, "H128": 0.6, "Si145": 3.11, "N157": -1.53, "sum over the atoms from the gas": 0.04}, "gap_eV": {"r²SCAN+rVV10": 3.76, "HSE06-D3(BJ)": 4.7}, "dipole_e_Å": 0.43}, {"state": "saddle 1", "is": "a saddle", "energy_eV": -0.35, "lengths_Å": {"H128–N157": 1.18, "Si145–O124": 3.25, "O124–H128": 1.39, "Si145–N157": 1.8}, "angles_deg": {"O124–H128–N157": 164, "Si145–N157–H128": 102, "H128–O124–Si145": 40, "N157–Si145–O124": 51}, "imaginary_wavenumber_per_cm": 386, "bonded_neighbours_Å": {"O124": "Hf116 2.08, Hf100 2.11", "H128": "N157 1.18", "Si145": "H146 1.48, N148 1.70, N166 1.70, N157 1.80", "N157": "H128 1.18, C156 1.48, C158 1.49, Si145 1.80"}, "bader_charges_e": {"O124": -1.33, "H128": 0.55, "Si145": 3.1, "N157": -1.45}, "gap_eV": {"r²SCAN+rVV10": 4.68, "HSE06-D3(BJ)": 5.33}, "dipole_e_Å": 0.98}, {"state": "intermediate 1", "is": "a minimum", "energy_eV": -0.39, "lengths_Å": {"H128–N157": 1.04, "Si145–O124": 2.92, "O124–H128": 2.12, "Si145–N157": 1.85}}, {"state": "saddle 2", "is": "a saddle", "energy_eV": -0.34, "lengths_Å": {"H128–N157": 1.04, "Si145–O124": 2.4, "O124–H128": 2.32, "Si145–N157": 1.86}, "angles_deg": {"O124–H128–N157": 104, "Si145–N157–H128": 112, "H128–O124–Si145": 62, "N157–Si145–O124": 80}, "imaginary_wavenumber_per_cm": 69, "bonded_neighbours_Å": {"O124": "Hf116 2.06, Hf100 2.08", "H128": "N157 1.04", "Si145": "H146 1.47, N148 1.71, N166 1.74, N157 1.86", "N157": "H128 1.04, C158 1.48, C156 1.49, Si145 1.86"}, "bader_charges_e": {"O124": -1.34, "H128": 0.49, "Si145": 3.07, "N157": -1.35}, "gap_eV": {"r²SCAN+rVV10": 4.46, "HSE06-D3(BJ)": 5.18}, "dipole_e_Å": 0.87}, {"state": "intermediate 2", "is": "a minimum", "energy_eV": -0.56, "lengths_Å": {"H128–N157": 1.03, "Si145–O124": 1.81, "O124–H128": 2.34, "Si145–N157": 1.94}}, {"state": "saddle 3", "is": "a saddle", "energy_eV": -0.47, "lengths_Å": {"H128–N157": 1.02, "Si145–O124": 1.72, "O124–H128": 2.3, "Si145–N157": 2.27}, "angles_deg": {"O124–H128–N157": 97, "Si145–N157–H128": 100, "H128–O124–Si145": 81, "N157–Si145–O124": 81}, "imaginary_wavenumber_per_cm": 47, "bonded_neighbours_Å": {"O124": "Si145 1.72, Hf116 2.19, Hf100 2.21", "H128": "N157 1.02", "Si145": "H146 1.50, O124 1.72, N148 1.75, N166 1.76, N157 2.27", "N157": "H128 1.02, C156 1.46, C158 1.47, Si145 2.27"}, "bader_charges_e": {"O124": -1.52, "H128": 0.4, "Si145": 3.11, "N157": -1.14}, "gap_eV": {"r²SCAN+rVV10": 3.66, "HSE06-D3(BJ)": 4.59}, "dipole_e_Å": 0.47}, {"state": "the path's end", "is": "a minimum", "energy_eV": -1.59, "lengths_Å": {"H128–N157": 1.02, "Si145–O124": 1.63, "O124–H128": 4.63, "Si145–N157": 5.02}, "bonded_neighbours_Å": {"O124": "Si145 1.63, Hf116 2.18, Hf100 2.27", "H128": "N157 1.02", "Si145": "H146 1.48, O124 1.63, N166 1.71, N148 1.76", "N157": "H128 1.02, C158 1.45, C156 1.45"}, "bader_charges_e": {"O124": -1.56, "H128": 0.39, "Si145": 3.14, "N157": -1.06}, "gap_eV": {"r²SCAN+rVV10": 3.61, "HSE06-D3(BJ)": 4.68}, "dipole_e_Å": 0.31}, {"state": "the surface after the step", "is": "a minimum", "lengths_Å": {"Si145–O124": 1.63}, "stiff_vibrations_per_cm": [2251], "bonded_neighbours_Å": {"O124": "Si145 1.63, Hf116 2.19, Hf100 2.26", "Si145": "H146 1.48, O124 1.63, N166 1.71, N148 1.76"}, "bader_charges_e": {"O124": -1.56, "Si145": 3.15}, "gap_eV": {"r²SCAN+rVV10": 3.82, "HSE06-D3(BJ)": 4.81}, "band_edges_from_the_vacuum_eV": {"r²SCAN+rVV10": {"highest_filled": -5.03, "lowest_empty": -1.21}, "HSE06-D3(BJ)": {"highest_filled": -5.69, "lowest_empty": -0.88}}, "dipole_e_Å": 0.41}, {"state": "the leaving gas", "is": "a molecule of C₂H₇N", "lengths_Å": {"H128–N157": 1.01}, "bonded_neighbours_Å": {"H128": "N157 1.01", "N157": "H128 1.01, C156 1.45, C158 1.45"}, "bader_charges_e": {"H128": 0.34, "N157": -1.03}, "homo_lumo_gap_eV": {"r²SCAN+rVV10": 5.15, "HSE06-D3(BJ)": 5.6}}]}, "structures": {"about": "Positions in Å of the reacting groups and the atoms that hold them, with the vacuum along +z. The slab is periodic in its plane, so two bonded atoms may be printed a cell apart. The minima and saddles are r²SCAN+rVV10's.", "the path's start": "Hf100 7.75 5.39 14.53; Hf116 5.01 7.20 15.14; O124 6.64 6.25 16.19; H128 7.07 6.72 16.93; Si145 6.61 5.65 19.45; H146 7.19 4.58 18.60; C147 3.88 5.24 19.65; N148 4.97 6.09 19.18; C149 4.52 7.17 18.34; H150 3.08 5.85 20.08; H151 4.25 4.55 20.41; H152 3.46 4.63 18.84; H153 3.99 6.79 17.45; H154 5.35 7.81 18.03; H155 3.79 7.81 18.86; C156 8.94 6.89 18.74; N157 7.52 7.06 19.05; C158 7.29 8.28 19.81; H159 9.10 5.99 18.15; H160 9.56 6.84 19.65; H161 9.30 7.73 18.15; H162 7.88 8.30 20.74; H163 6.23 8.36 20.09; H164 7.55 9.16 19.22; C165 6.09 5.64 22.18; N166 6.70 5.00 21.03; C167 7.53 3.87 21.38; H168 5.46 6.47 21.86; H169 6.85 6.04 22.87; H170 5.47 4.94 22.75; H171 6.94 3.10 21.91; H172 7.94 3.41 20.48; H173 8.36 4.16 22.03", "saddle 1": "Hf100 7.70 5.44 14.60; Hf116 5.06 7.18 15.16; O124 6.62 6.29 16.19; H128 7.01 6.82 17.42; Si145 6.57 5.58 19.37; H146 7.14 4.39 18.69; C147 3.95 4.99 19.80; N148 4.91 5.93 19.22; C149 4.27 6.91 18.36; H150 3.17 5.54 20.33; H151 4.46 4.33 20.51; H152 3.49 4.36 19.04; H153 3.79 6.43 17.50; H154 4.98 7.65 17.98; H155 3.50 7.46 18.91; C156 8.84 6.74 18.43; N157 7.38 6.96 18.53; C158 7.13 8.25 19.21; H159 9.05 5.87 17.82; H160 9.29 6.65 19.42; H161 9.28 7.60 17.93; H162 7.71 8.29 20.13; H163 6.08 8.37 19.46; H164 7.44 9.06 18.54; C165 6.38 6.18 22.07; N166 6.99 5.41 21.00; C167 8.05 4.54 21.45; H168 5.56 6.78 21.68; H169 7.11 6.85 22.55; H170 5.98 5.51 22.85; H171 7.69 3.84 22.22; H172 8.44 3.95 20.62; H173 8.89 5.11 21.89", "saddle 2": "Hf100 7.69 5.44 14.64; Hf116 5.06 7.17 15.17; O124 6.61 6.30 16.20; H128 7.56 7.84 17.66; Si145 6.84 5.66 18.50; H146 7.53 4.67 17.66; C147 4.27 5.15 19.45; N148 5.17 6.02 18.71; C149 4.51 7.17 18.14; H150 3.77 5.71 20.25; H151 4.82 4.32 19.88; H152 3.50 4.72 18.80; H153 3.77 6.89 17.37; H154 5.21 7.89 17.72; H155 3.94 7.71 18.91; C156 9.17 7.02 18.56; N157 7.71 7.30 18.54; C158 7.35 8.20 19.66; H159 9.41 6.35 17.74; H160 9.43 6.55 19.51; H161 9.72 7.94 18.44; H162 7.65 7.73 20.60; H163 6.28 8.39 19.66; H164 7.88 9.14 19.53; C165 6.79 5.34 21.33; N166 7.28 4.95 20.03; C167 8.25 3.88 20.12; H168 6.03 6.12 21.25; H169 7.60 5.72 21.98; H170 6.33 4.49 21.86; H171 7.82 2.99 20.61; H172 8.59 3.59 19.13; H173 9.13 4.18 20.70", "saddle 3": "Hf100 7.74 5.41 14.57; Hf116 5.03 7.20 15.17; O124 6.72 6.36 16.28; H128 7.26 8.26 17.45; Si145 6.90 5.67 17.84; H146 7.18 4.33 17.21; C147 4.79 5.00 19.61; N148 5.29 5.79 18.50; C149 4.44 6.92 18.19; H150 4.65 5.60 20.51; H151 5.49 4.19 19.83; H152 3.82 4.54 19.37; H153 3.55 6.65 17.60; H154 4.98 7.71 17.66; H155 4.07 7.40 19.10; C156 8.98 7.73 18.36; N157 7.52 7.80 18.32; C158 7.02 8.66 19.42; H159 9.34 7.21 17.48; H160 9.30 7.17 19.23; H161 9.45 8.72 18.41; H162 7.38 8.28 20.37; H163 5.93 8.68 19.42; H164 7.38 9.68 19.29; C165 7.81 5.64 20.55; N166 7.90 5.16 19.20; C167 9.01 4.25 19.02; H168 6.92 6.26 20.68; H169 8.68 6.22 20.89; H170 7.72 4.79 21.24; H171 8.96 3.42 19.74; H172 8.99 3.84 18.01; H173 9.98 4.75 19.16", "the path's end": "Hf100 7.76 5.38 14.51; Hf116 5.01 7.19 15.13; O124 6.65 6.30 16.26; H128 3.58 9.43 17.76; Si145 7.12 5.93 17.78; H146 8.10 4.82 17.80; C147 6.07 4.59 19.87; N148 5.73 5.25 18.61; C149 4.49 6.01 18.76; H150 6.22 5.31 20.69; H151 6.98 4.00 19.76; H152 5.26 3.91 20.16; H153 3.66 5.32 19.00; H154 4.24 6.52 17.83; H155 4.54 6.77 19.54; C156 3.55 10.41 19.55; N157 3.45 9.21 18.74; C158 2.18 8.52 18.92; H159 4.49 10.91 19.34; H160 3.54 10.13 20.61; H161 2.72 11.12 19.39; H162 2.14 8.09 19.92; H163 2.11 7.71 18.19; H164 1.30 9.17 18.79; C165 6.95 8.29 19.15; N166 7.82 7.25 18.62; C167 9.03 7.08 19.40; H168 6.07 8.44 18.52; H169 7.47 9.25 19.20; H170 6.60 8.05 20.17; H171 8.82 6.87 20.46; H172 9.65 6.28 18.99; H173 9.64 8.00 19.37"}, "run_times": ["search for the step's paths with the learned potential PET-MAD and D3(BJ) (173 atoms): 11,375 s on 16 vCPUs (AMD EPYC).", "first guesses at the step's saddles with the learned potential PET-MAD and D3(BJ) (173 atoms): 707 s on 16 vCPUs (AMD EPYC).", "searches for saddles and their ends with a learned potential, and not DFT, 3 runs (173 atoms): 22 to 202 s each on one shared H100.", "turning groups about their bonds, with no energies: 5 s on 4 vCPUs (AMD EPYC).", "relaxations with a learned potential, and not DFT, 2 runs (163 to 173 atoms): 31 to 34 s each on one shared H100.", "checks of the proposed structures with the learned potential PET-MAD and D3(BJ), 2 runs (173 atoms): 85 to 602 s each on 8 vCPUs (AMD EPYC, Intel Xeon).", "r²SCAN+rVV10 relaxation in our DFT code, with the learned potential PET-MAD choosing the steps, 11 runs (144 to 173 atoms): 79 to 508 s each on 16 vCPUs (AMD EPYC, AMD EPYC 9755, Intel Xeon).", "r²SCAN+rVV10 single point in our DFT code, with a search for lower electronic states, 18 runs (144 to 173 atoms): 119 to 803 s each on 16 vCPUs (AMD EPYC, AMD EPYC 9755, Intel Xeon).", "r²SCAN+rVV10 relaxation of a molecule in our DFT code, with the learned potential PET-MAD choosing the steps, 3 runs (10 to 29 atoms): 25 to 43 s each on 8 vCPUs (AMD EPYC).", "r²SCAN+rVV10 single point of a molecule in our DFT code, with a search for lower electronic states, 3 runs (10 to 29 atoms): 27 to 45 s each on 8 vCPUs (AMD EPYC, Intel Xeon).", "r²SCAN+rVV10 search for saddles and their ends in our DFT code, with the learned potential PET-MAD choosing the steps, 2 runs (173 atoms): 3,386 to 6,358 s each on 16 vCPUs (AMD EPYC, Intel Xeon).", "search for the lowest product with the learned potential PET-MAD and D3(BJ) (173 atoms): 1,283 s on 16 vCPUs (AMD EPYC).", "relaxations with the learned potential PET-MAD and D3(BJ) (163 atoms): 130 s on 16 vCPUs (Intel Xeon).", "rev-vdW-DF2 single point in our DFT code, with a search for lower electronic states, 2 runs (144 to 163 atoms): 75 to 89 s each on 16 vCPUs (AMD EPYC, Intel Xeon).", "RPBE single point in our DFT code, with a search for lower electronic states, 2 runs (144 to 163 atoms): 79 to 157 s each on 16 vCPUs (Intel Xeon).", "HSE06-D3(BJ) single point in our DFT code, with a search for lower electronic states, 2 runs (144 to 163 atoms): 21 to 24 s each on one H100.", "ωB97M-V single point in our DFT code, with a search for lower electronic states, 2 runs (144 to 163 atoms): 55 to 58 s each on one H100.", "rev-vdW-DF2 single point of a molecule in our DFT code, with a search for lower electronic states, 2 runs (10 to 29 atoms): 19 to 37 s each on 8 vCPUs (AMD EPYC).", "RPBE single point of a molecule in our DFT code, with a search for lower electronic states, 2 runs (10 to 29 atoms): 18 to 26 s each on 8 vCPUs (AMD EPYC, AMD EPYC 9755).", "HSE06-D3(BJ) single point of a molecule in our DFT code, with a search for lower electronic states (29 atoms): 10 s on one H200.", "ωB97M-V single point of a molecule in our DFT code, with a search for lower electronic states (29 atoms): 14 s on one H200.", "HSE06-D3(BJ) single point of a molecule in our DFT code, with a search for lower electronic states (10 atoms): 24 s on 8 vCPUs (AMD EPYC).", "ωB97M-V single point of a molecule in our DFT code, with a search for lower electronic states (10 atoms): 93 s on 8 vCPUs (AMD EPYC 9755).", "rev-vdW-DF2 single points on 7 structures in our DFT code, with a search for lower electronic states (173 atoms): 1,020 s on 16 vCPUs (AMD EPYC 9755).", "RPBE single points on 7 structures in our DFT code, with a search for lower electronic states (173 atoms): 1,007 s on 16 vCPUs (AMD EPYC 9755).", "HSE06-D3(BJ) single points on 7 structures in our DFT code, with a search for lower electronic states (173 atoms): 9,087 s on 16 vCPUs (AMD EPYC 9755).", "ωB97M-V single points on 7 structures in our DFT code, with a search for lower electronic states (173 atoms): 32,235 s on 16 vCPUs (AMD EPYC 9755).", "r²SCAN+rVV10 force constants by finite differences in our DFT code, 8 runs (144 to 173 atoms): 1,230 to 3,634 s each on 16 vCPUs (AMD EPYC 9755, Intel Xeon).", "r²SCAN+rVV10 force constants by finite differences in our DFT code, 2 runs (10 to 29 atoms): 233 to 1,021 s each on 8 vCPUs (AMD EPYC).", "search for paths from the adsorbed complex with the learned potential PET-MAD and D3(BJ) (173 atoms): 7,048 s on 8 vCPUs (AMD EPYC 9755).", "r²SCAN+rVV10 search for a saddle in our DFT code, with the learned potential PET-MAD choosing the steps (173 atoms): 938 s on 16 vCPUs (Intel Xeon Platinum 8488C)."]}